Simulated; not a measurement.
{"material": "amorphous SiO₂/largely crystalline HfO₂ with an oxide layer of 75% Sc and 25% Ga", "family": "dipole layers between amorphous silica and largely crystalline hafnia", "design": {"dopant": "Ga", "codopant": "Sc", "share": 75}, "added_cations_1e14_per_cm2": {"Ga": 1.81, "Sc": 5.44}, "method": "Learned potentials made this structure. NEP89 quenched the two films, and PET-MAD relaxed them, and then, with every mass set to 25 u, melted the middle of the stack at 5000 K, held it at 3200 K for 4.5 ps, cooled it to 1400 K in 9 ps and then to 100 K, and relaxed it. r²SCAN at 500 eV (PAW, Γ point, dipole correction) then relaxed it for up to 12 steps, towards 0.12 eV/Å. Atoms tagged 0 stayed where the potentials put them, and those tagged 2 moved as one body. The undoped stacks' and crystalline oxides' values were calculated beforehand in the DFT code, with the same PAW files. A threshold shift is the vacuum step of a blank, which is the same stack with a layer of HfO₂, less this stack's.", "check_against_measurements": "This method missed its check: for six elements, differences between mean shifts were 0.32 V off, where 0.25 was allowed and predicting no change gives 0.44. That supports a large change's direction, and not its size. The other quantities are unchecked. No measured shift was compared for Ga. Measured with Sc alone, in other stacks: −0.05 V for a whole film of its oxide, with fixed charge taken out (Adachi et al., ECS Transactions 11(4), 157, 2007).", "limits": "There is no silicon channel, gate metal or fixed charge, and the layer was put at the interface by hand. The potentials have no explicit long-range electrostatics. PET-MAD's energies favour large dipoles more than r²SCAN's do, so it probably exaggerates differences between layers. The slab's free faces can set its gap. The melt's height is fixed by an assumed volume for each oxide, which the added thickness mostly repeats.", "note": "This is one small glass. Its step scatters from glass to glass by 0.6 to 1.2 V, depending on the layer, so only the mean of many is a prediction. A state's shares are as the DFT code divides it among the atoms, and another division would give other shares.", "zero_of_the_shifts": "The blank only adds HfO₂ to HfO₂, which should shift nothing, yet its vacuum step lies 0.26 ± 0.05 V from that of the stack with no layer, for an unknown cause. So the zero of these shifts is unsure by about that much, and those from the blank were mostly more negative than the measured ones. This layer's mean shift is negative from the blank and positive from the stack with no layer, so the calculation doesn't show which way it moves a threshold.", "threshold_shift_of_all_cells_V": {"mean": -0.206, "standard_error": 0.065, "cells": 125, "mean_from_the_stack_with_no_layer": 0.062}, "r2SCAN": {"vacuum_step_hafnia_less_silica_eV": -0.287, "slab_gap_eV": 3.578, "highest_filled_state_shares": {"O": 0.96, "Si": 0.0, "Hf": 0.04, "Sc": 0.0, "Ga": 0.0}, "lowest_empty_state_shares": {"O": 0.45, "Si": 0.04, "Hf": 0.16, "Sc": 0.31, "Ga": 0.04}, "threshold_shift_V": -0.26, "largest_force_left_eV_per_angstrom": 0.078, "dopants": {"Ga": {"effective_coordination_number": 4.4, "oxygen_bond_angstrom": 1.892, "share_of_its_oxygens_on_Si": 0.44, "share_of_its_oxygens_on_Hf": 0.44}, "Sc": {"effective_coordination_number": 4.25, "oxygen_bond_angstrom": 2.028, "share_of_its_oxygens_on_Si": 0.58, "share_of_its_oxygens_on_Hf": 0.46}}, "Si_O_Si_bridges": 39, "oxygens_on_one_Si": 18, "O_O_bonds": 0}, "structure_from_the_learned_potentials": {"cell_angstrom": [10.5, 10.5, 29.0], "elements": "O O Si Si O O O O O Si O O O Si Si Si O O Si O Si O O Si O Si O Si O O O O O O O Si Si O Si O Si Si Si O O O Si Si O Si O O O O Si O O Si O O O O O O Si O O O O O Si O Hf O O O O Hf Hf Hf O O O O O Hf O Hf O Hf O O O O Hf Hf O O Hf O O O Hf Hf Hf O O O O Hf O O Hf O O Hf Hf O O O O O O O O Hf O Hf O O O O Hf O O O Hf Hf O Hf O O Hf O Sc O O O Ga O O O Sc Sc O O Sc Sc O O O O Sc Ga", "tags": "01011100010100111110101100111011011000000010000101000001101110110101001122121222111121212111222212121112122211222112112212211112111212212221121211111111111111111111", "positions_angstrom": [[4.548, 9.423, 6.404], [9.935, 3.514, 9.406], [1.286, 8.733, 9.013], [0.558, 2.478, 9.965], [5.806, 8.81, 15.165], [4.081, 9.31, 11.826], [8.358, 1.677, 8.575], [8.595, 7.397, 7.868], [8.01, 4.345, 7.68], [4.751, 5.626, 10.199], [7.079, 8.586, 5.915], [0.061, 1.282, 10.966], [4.397, 6.359, 8.791], [4.321, 5.8, 7.295], [3.518, 7.786, 12.163], [5.18, 8.501, 16.591], [8.85, 8.773, 10.084], [9.689, 5.524, 15.338], [7.684, 5.374, 11.236], [0.946, 1.65, 8.557], [9.312, 7.385, 9.354], [2.76, 8.645, 8.326], [5.976, 1.662, 9.854], [3.588, 0.343, 12.181], [8.089, 6.135, 5.688], [7.242, 4.876, 6.335], [7.937, 0.392, 11.474], [4.419, 2.356, 9.849], [1.957, 7.995, 12.318], [6.336, 0.711, 5.433], [3.842, 6.54, 11.175], [4.527, 3.962, 10.149], [6.229, 2.314, 7.472], [4.272, 7.262, 13.554], [0.497, 2.569, 16.192], [0.662, 1.818, 6.946], [0.393, 9.435, 6.339], [3.767, 2.085, 8.406], [6.037, 2.273, 5.874], [2.039, 2.406, 6.37], [8.977, 3.139, 8.143], [6.831, 1.205, 8.472], [0.725, 10.406, 11.498], [0.237, 0.528, 6.04], [6.647, 10.227, 7.852], [4.456, 2.57, 5.734], [3.451, 2.866, 6.989], [8.506, 9.408, 11.568], [1.895, 8.942, 5.897], [1.863, 3.889, 12.526], [9.952, 2.892, 6.861], [6.951, 3.549, 5.363], [3.434, 4.455, 7.271], [9.718, 8.455, 5.745], [8.378, 7.651, 6.28], [3.69, 1.365, 10.895], [1.532, 3.369, 10.952], [3.227, 8.516, 6.752], [10.082, 9.49, 12.206], [1.266, 5.369, 12.871], [1.966, 10.384, 15.728], [3.613, 6.975, 6.424], [6.797, 10.143, 19.756], [6.29, 5.879, 10.546], [6.135, 9.835, 6.354], [8.858, 6.205, 10.397], [0.512, 7.299, 9.19], [7.545, 5.666, 12.845], [0.296, 9.447, 7.952], [5.799, 5.492, 6.729], [8.896, 6.962, 15.56], [1.47, 9.652, 10.301], [1.541, 0.101, 22.108], [5.376, 8.856, 21.628], [1.522, 7.503, 15.002], [0.172, 0.105, 23.58], [1.392, 7.147, 19.96], [9.378, 1.851, 23.208], [1.54, 7.101, 22.106], [9.378, 8.85, 23.21], [9.959, 0.325, 15.083], [9.265, 2.466, 18.557], [4.982, 2.332, 18.125], [2.855, 5.031, 15.578], [5.421, 7.104, 23.586], [7.956, 9.442, 18.21], [8.232, 0.101, 23.636], [5.502, 5.563, 19.485], [2.653, 1.851, 21.824], [2.377, 6.555, 18.348], [2.321, 1.623, 18.265], [7.507, 0.836, 17.434], [0.173, 7.104, 23.581], [8.232, 3.602, 23.635], [4.125, 8.85, 23.211], [6.789, 7.102, 22.112], [9.621, 7.992, 14.497], [0.125, 5.357, 21.623], [3.712, 1.967, 19.743], [7.901, 1.852, 21.824], [4.099, 7.231, 16.566], [3.8, 2.39, 15.642], [0.872, 4.499, 15.759], [1.54, 3.602, 22.107], [5.136, 8.977, 19.55], [8.232, 7.1, 23.637], [5.421, 0.103, 23.585], [7.901, 5.352, 21.823], [7.965, 3.095, 16.206], [7.058, 2.852, 18.192], [7.903, 8.851, 21.824], [5.421, 3.603, 23.587], [4.125, 5.351, 23.213], [1.377, 8.275, 17.664], [9.042, 8.509, 19.496], [4.126, 1.85, 23.213], [9.246, 1.523, 16.596], [4.082, 7.224, 19.348], [0.126, 8.856, 21.624], [5.375, 5.356, 21.629], [6.189, 4.657, 17.65], [0.172, 3.603, 23.579], [2.98, 3.602, 23.635], [3.72, 4.885, 18.478], [7.372, 6.517, 15.268], [0.537, 1.973, 19.397], [1.072, 5.244, 17.524], [6.79, 0.1, 22.113], [3.95, 0.1, 19.923], [6.608, 3.736, 19.96], [6.527, 7.132, 20.025], [2.98, 0.101, 23.635], [0.367, 9.04, 16.03], [0.125, 1.856, 21.622], [2.654, 8.852, 21.82], [1.081, 0.154, 20.026], [9.377, 5.351, 23.209], [6.789, 3.602, 22.112], [5.374, 1.857, 21.629], [4.395, 4.057, 16.712], [3.443, 3.721, 12.806], [2.98, 7.101, 23.634], [0.393, 8.851, 19.444], [2.653, 5.352, 21.822], [1.128, 1.276, 14.545], [4.354, 0.993, 13.399], [7.562, 8.465, 12.448], [6.486, 2.826, 13.404], [3.216, 6.777, 15.008], [10.01, 10.29, 17.696], [1.845, 3.276, 20.039], [4.409, 9.69, 17.418], [6.465, 7.546, 13.744], [0.52, 7.141, 13.225], [1.917, 0.333, 12.581], [5.393, 4.442, 15.026], [3.387, 0.781, 16.806], [7.144, 2.132, 11.685], [7.865, 3.789, 11.032], [9.114, 7.934, 16.85], [1.047, 3.058, 13.698], [6.334, 8.284, 17.745], [7.301, 4.396, 14.62], [4.632, 2.819, 13.9]]}, "structure_after_r2SCAN": {"cell_angstrom": [10.5, 10.5, 29.0], "elements": "O O Si Si O O O O O Si O O O Si Si Si O O Si O Si O O Si O Si O Si O O O O O O O Si Si O Si O Si Si Si O O O Si Si O Si O O O O Si O O Si O O O O O O Si O O O O O Si O Hf O O O O Hf Hf Hf O O O O O Hf O Hf O Hf O O O O Hf Hf O O Hf O O O Hf Hf Hf O O O O Hf O O Hf O O Hf Hf O O O O O O O O Hf O Hf O O O O Hf O O O Hf Hf O Hf O O Hf O Sc O O O Ga O O O Sc Sc O O Sc Sc O O O O Sc Ga", "tags": "01011100010100111110101100111011011000000010000101000001101110110101001122121222111121212111222212121112122211222112112212211112111212212221121211111111111111111111", "positions_angstrom": [[4.548, 9.423, 6.404], [9.959, 3.504, 9.398], [1.286, 8.733, 9.013], [0.571, 2.458, 9.957], [5.945, 8.594, 15.066], [4.105, 9.202, 11.725], [8.358, 1.677, 8.575], [8.595, 7.397, 7.868], [8.01, 4.345, 7.68], [4.755, 5.585, 10.177], [7.079, 8.586, 5.915], [0.073, 1.283, 10.982], [4.397, 6.359, 8.791], [4.321, 5.8, 7.295], [3.532, 7.699, 12.112], [5.373, 8.184, 16.486], [8.881, 8.72, 10.066], [9.79, 5.31, 15.199], [7.688, 5.297, 11.149], [0.946, 1.65, 8.557], [9.327, 7.345, 9.34], [2.76, 8.645, 8.326], [5.968, 1.627, 9.839], [3.639, 0.235, 12.088], [8.089, 6.135, 5.688], [7.242, 4.876, 6.335], [7.927, 0.296, 11.388], [4.418, 2.327, 9.845], [1.974, 7.93, 12.279], [6.336, 0.711, 5.433], [3.787, 6.431, 11.14], [4.558, 3.931, 10.113], [6.229, 2.314, 7.472], [4.334, 7.148, 13.462], [0.673, 2.381, 16.158], [0.662, 1.818, 6.946], [0.393, 9.435, 6.339], [3.767, 2.085, 8.406], [6.037, 2.273, 5.874], [2.039, 2.406, 6.37], [8.977, 3.139, 8.143], [6.831, 1.205, 8.472], [0.737, 10.401, 11.508], [0.237, 0.528, 6.04], [6.647, 10.227, 7.852], [4.456, 2.57, 5.734], [3.451, 2.866, 6.989], [8.543, 9.34, 11.545], [1.895, 8.942, 5.897], [1.997, 3.739, 12.472], [9.952, 2.892, 6.861], [6.951, 3.549, 5.363], [3.434, 4.455, 7.271], [9.718, 8.455, 5.745], [8.378, 7.651, 6.28], [3.682, 1.282, 10.826], [1.618, 3.298, 10.894], [3.227, 8.516, 6.752], [10.089, 9.49, 12.189], [1.418, 5.215, 12.81], [2.242, 10.084, 15.64], [3.613, 6.975, 6.424], [7.014, 9.821, 19.603], [6.281, 5.89, 10.554], [6.135, 9.835, 6.354], [8.872, 6.137, 10.341], [0.512, 7.299, 9.19], [7.619, 5.517, 12.768], [0.296, 9.447, 7.952], [5.799, 5.492, 6.729], [9.019, 6.758, 15.433], [1.466, 9.658, 10.291], [1.779, -0.262, 21.947], [5.614, 8.492, 21.467], [1.639, 7.24, 14.908], [0.411, -0.258, 23.419], [1.624, 6.813, 19.806], [9.616, 1.487, 23.047], [1.778, 6.738, 21.945], [9.616, 8.486, 23.049], [10.288, 0.133, 14.968], [9.429, 2.136, 18.413], [5.138, 1.971, 17.904], [2.973, 4.787, 15.48], [5.659, 6.741, 23.426], [8.177, 9.147, 18.052], [8.471, -0.263, 23.475], [5.698, 5.228, 19.342], [2.891, 1.488, 21.663], [2.588, 6.279, 18.184], [2.546, 1.256, 18.11], [7.687, 0.538, 17.231], [0.412, 6.741, 23.42], [8.471, 3.238, 23.474], [4.363, 8.486, 23.05], [7.028, 6.738, 21.952], [9.713, 7.789, 14.357], [0.364, 4.994, 21.462], [3.91, 1.623, 19.618], [8.139, 1.488, 21.663], [4.285, 6.924, 16.431], [3.768, 2.126, 15.481], [0.986, 4.304, 15.66], [1.778, 3.238, 21.946], [5.36, 8.639, 19.409], [8.47, 6.737, 23.476], [5.659, -0.26, 23.424], [8.14, 4.989, 21.662], [8.142, 2.842, 16.044], [7.238, 2.523, 18.021], [8.142, 8.487, 21.663], [5.66, 3.24, 23.426], [4.363, 4.987, 23.052], [1.58, 8.003, 17.533], [9.25, 8.211, 19.334], [4.364, 1.487, 23.052], [9.432, 1.27, 16.439], [4.309, 6.892, 19.197], [0.364, 8.492, 21.463], [5.613, 4.993, 21.468], [6.328, 4.319, 17.495], [0.411, 3.239, 23.418], [3.218, 3.239, 23.474], [3.87, 4.564, 18.351], [7.481, 6.322, 15.186], [0.74, 1.595, 19.208], [1.2, 5.028, 17.414], [7.028, -0.263, 21.952], [4.174, -0.233, 19.794], [6.783, 3.361, 19.79], [6.758, 6.761, 19.858], [3.219, -0.262, 23.474], [0.592, 8.834, 15.909], [0.364, 1.493, 21.461], [2.892, 8.488, 21.659], [1.32, -0.199, 19.865], [9.615, 4.988, 23.048], [7.027, 3.238, 21.952], [5.612, 1.493, 21.468], [4.5, 3.733, 16.619], [3.584, 3.564, 12.692], [3.218, 6.738, 23.473], [0.606, 8.509, 19.317], [2.891, 4.988, 21.661], [1.498, 1.154, 14.599], [4.49, 0.853, 13.269], [7.612, 8.369, 12.397], [6.619, 2.685, 13.333], [3.336, 6.519, 14.894], [10.222, 10.057, 17.56], [2.056, 2.882, 19.875], [4.597, 9.328, 17.361], [6.559, 7.343, 13.629], [0.6, 6.939, 13.142], [1.991, 0.258, 12.548], [5.477, 4.185, 14.936], [3.687, 0.468, 16.709], [7.206, 2.054, 11.603], [7.801, 3.728, 10.837], [9.29, 7.715, 16.717], [1.216, 2.897, 13.65], [6.557, 7.96, 17.601], [7.42, 4.212, 14.59], [4.745, 2.663, 13.81]]}, "run_times": ["melt and quench of 2 cells with the learned potential PET-MAD, 64 runs (164 atoms): 4,152 to 5,146 s each on 4 vCPUs (AMD EPYC).", "r²SCAN relaxation, 127 runs (164 atoms): 97 to 1,127 s each on 16 vCPUs (AMD EPYC, Intel Xeon).", "HSE06 single point, 4 runs (164 atoms): 407 to 981 s each on 16 vCPUs (AMD EPYC, Intel Xeon)."]}